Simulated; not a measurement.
{"formula": "Ta3AuC2", "space_group": "P6_3/mmc", "property": "relaxed structure and formation energy", "method": {"name": "r²SCAN", "program": "dft", "known_error": "On alloys and other crystals with few anions or none in our tests, it missed measured formation enthalpies by 0.05 eV per atom and volumes by 1.5% on average. Its competing phases and elements may have used any of our builds. Put on one zero, their energies agreed within 0.13 meV per atom in nine of ten, but about one magnetic run in fifty ended in another state."}, "notes": ["A learned potential took the relaxation's first steps, and DFT finished it. No distortion of lower symmetry was looked for, except any that an order of spins or orbitals brings, so the crystal may be unstable against one.", "The values with spin–orbit coupling rest on a further run, with no atom moved. All the others leave it out.", "The hull is built from a list of measured and predicted phases of these elements, in the same method. Most of those were relaxed by a learned potential and then loosely by DFT, which in a few left the potential's cell as it was.", "In our tests the cohesive energies of 22 transition metals missed by 0.4 eV per atom on average, and a compound carries its elements' errors in proportion.", "The states at the Fermi level are averaged over about 0.1 eV.", "A label such as Ta1 counts that element's sites, in the structure's order.", "The formation energy is relative to bcc Ta, fcc Au and graphite.", "Our list of phases has no other structure of this formula, so none was compared."], "values": {"formation_energy_eV_per_atom": -0.538, "energy_above_hull_meV_per_atom": 54, "cohesive_energy_eV_per_atom": 7.62, "band_gap_eV": 0.0, "states_at_fermi_level_per_eV_per_atom": 0.3, "unenhanced_sommerfeld_coefficient_mJ_per_K2_per_mol_of_atoms": 0.7, "density_g_per_cm3": 15.52, "volume_Å3_per_atom": 13.62, "magnetic_order": "none", "formation_energy_with_spin_orbit_eV_per_atom": -0.546, "band_gap_with_spin_orbit_eV": 0.0, "states_at_fermi_level_with_spin_orbit_per_eV_per_atom": 0.3, "dimensions_of_bonding": 3, "is_polar": false, "nearest_neighbours_Å": {"Ta–C": 2.14, "Ta–Au": 2.89}, "neighbours": {"Ta1": "6 C at 2.27 Å and 12 Ta (6 at 3.04 and 6 at 3.19 Å) [TaC₆ octahedron]", "Ta2": "3 C at 2.14 Å, 3 Au at 2.89 Å and 9 Ta (3 at 3.04 and 6 at 3.19 Å)", "Au": "6 Ta at 2.89 Å and 6 Au at 3.19 Å [anticuboctahedron]", "C": "6 Ta (3 at 2.14 and 3 at 2.27 Å) [CTa₆ octahedron, angles 87 to 97°]"}, "lowest_mixture_of_other_formulas": [{"formula": "Ta4C3", "space_group": "R-3m", "share_of_atoms": 0.583, "formation_energy_eV_per_atom": -0.715, "structure_is_from": "our own calculations"}, {"formula": "Ta2C", "space_group": "P-3m1", "share_of_atoms": 0.25, "formation_energy_eV_per_atom": -0.698, "structure_is_from": "the Materials Project"}, {"formula": "Au", "share_of_atoms": 0.167}], "energy_above_that_mixture_meV_per_atom": 54}, "structure": {"cell": {"a": 3.191, "c": 18.537}, "sites": [["Ta", "2a", 0, 0, 0], ["Ta", "4f", "1/3", "2/3", 0.1302], ["Au", "2b", 0, 0, 0.25], ["C", "4f", "1/3", "2/3", 0.5718]], "relaxed_in": "r²SCAN", "before_relaxation": {"source": "a calculated one from the Open Quantum Materials Database", "space_group": "P6_3/mmc", "cell": {"a": 3.202, "c": 18.701}, "sites": [["Ta", "2a", 0, 0, 0], ["Ta", "4f", "1/3", "2/3", 0.1296], ["Au", "2b", 0, 0, 0.25], ["C", "4f", "1/3", "2/3", 0.5712]]}}, "notes_on_the_results": {"notes": ["Through its 6 C, Ta1 shares edges with 12 Ta, and corners with 6 Ta (Ta–C–Ta 175°). Through its 3 C, Ta2 shares edges with 3 Ta, and corners with 9 Ta (Ta–C–Ta 97 to 175°). That count leaves out Au.", "No lower state came from starting with parallel spins.", "Its electrons could fill whole bands, but these overlap the next by at least 1.19 eV."]}, "run_times": {"relaxation_and_ground_state": ["The learned potential PET-MAD, first guess at the structure, which DFT may not use (12 atoms): 10 s on 4 vCPUs (AMD EPYC).", "r²SCAN single point, 5 runs (12 atoms): from 8 s (242 k-points, light settings) to 21 s (768 k-points) on 4 vCPUs (AMD EPYC), summing to 71 s.", "r²SCAN relaxation (12 atoms, 288 k-points, 8 steps): 14 s on 16 vCPUs (AMD EPYC).", "r²SCAN single point with band energies (12 atoms, 432 k-points, bands at 153 k-points): 12 s on 16 vCPUs (AMD EPYC).", "r²SCAN single point with density of states (12 atoms, 162 k-points, 1,296-point k-mesh for the density of states): 17 s on 4 vCPUs (AMD EPYC).", "r²SCAN+SOC single point with density of states (12 atoms, 162 k-points, 1,296-point k-mesh for the density of states): 21 s on 16 vCPUs (AMD EPYC).", "Together these used 19 vCPU-minutes."]}}